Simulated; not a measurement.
{"formula": "Ca5(BO3)3F", "space_group": "Cm", "property": "point defect", "of": {"defect": "interstitial O"}, "method": {"name": "HSE06 supercell at one k-point, with the atoms held where r²SCAN left them after a search in PBEsol, and corrected for its size", "program": "VASP 6.6.1, with our DFT code for the band gap and the permittivities, and pydefect 0.10.1 for the correction"}, "notes": ["Charges from +2 to −2 were calculated, in a supercell of 72 atoms whose images lie 9.7 Å apart. There, at one mean-value k-point, away from Γ, VASP relaxed 22 defect structures with PBEsol, and then, with r²SCAN, the best at each charge that the defect held. A relaxation stops, often at its first step in the second functional, once it is predicted to gain under 4 meV more in the first or 8 meV in the second, and that gain is counted. One that runs out of steps may have up to 50 meV left. The size correction (after Kumagai and Oba) uses a static permittivity of 7.2 to 14.9 by axis.", "Each charge's spin was chosen at a k-point that splits degenerate levels, and in PBEsol unless another came close there, so a higher one may be the true one. Only its likeliest places were calculated, so a lower one may have been missed. Only the nearest neighbours are listed, so longer bonds may be left out.", "The remaining notes are on the crystal's structure and ground state.", "The gap in r²SCAN is typically 20 to 30% too narrow, by our tests."], "caution": "Some of these results are doubtful; see the notes after them.", "values": {"host_band_gap_eV": 6.04, "stable_charges": [1, 0, -2], "transition_levels": [{"charges": "+1/0", "above_valence_band_eV": 0.34, "below_conduction_band_eV": 5.7}, {"charges": "0/-2", "above_valence_band_eV": 2.29, "below_conduction_band_eV": 3.75}]}, "structure": {"cell": {"a": 8.122, "b": 16.041, "c": 3.534, "beta": 100.77}, "sites": [["Ca", "2a", 0, 0, 0], ["Ca", "4b", 0.112, 0.3824, 0.2933], ["Ca", "4b", 0.235, 0.1783, 0.6357], ["B", "2a", 0.3542, 0, 0.6758], ["B", "4b", 0.4194, 0.304, 0.0495], ["O", "2a", 0.1822, 0, 0.5869], ["O", "4b", 0.0569, 0.1453, 0.06], ["O", "4b", 0.2639, 0.3272, 0.8476], ["O", "4b", 0.4321, 0.2282, 0.2368], ["O", "4b", 0.4413, 0.0742, 0.7212], ["F", "2a", 0.7952, 0, 0.3928]], "relaxed_in": "r²SCAN", "starting_structure": "a measured one from the Crystallography Open Database"}, "ground_state": {"method": "r²SCAN", "program": "our DFT code", "energy_above_hull_meV_per_atom": 4, "magnetic_order": "none"}, "notes_on_the_results": {"notes": ["VASP then ran HSE06 on four of the defect's structures and on the perfect cell, with the atoms held. Those are the states that were stable in r²SCAN or might become so, and the hybrid hasn't tested any other charge. The valence-band top is the perfect cell's highest level, moved by r²SCAN's step from its k-point to the true top, and the gap of 6.0 eV is HSE06's by our DFT code.", "As the Fermi level rises through the gap, the defect's charge goes from +1 to 0, then −2. (+1/0) lies 0.34 eV above the valence-band top and 5.70 eV below the conduction-band bottom. (0/−2) lies 2.29 eV above the valence-band top and 3.75 eV below the conduction-band bottom. It takes more than one electron at once (negative U), and there the charge −1 lies 0.38 eV higher.", "Counting from the valence-band top, the study from r²SCAN's energies, in the same gap, has (+1/0) at 0.78 eV; (0/−2) at 2.24 eV.", "At a charge of −2, it has 2 B at 1.53 Å and 2 Ca at 2.34 Å. At a charge of 0, it has 1 O at 1.47 Å, and 3 O atoms have moved 0.7 to 0.9 Å off their sites. At a charge of +1, with one unpaired electron and 67% of the atoms' spin on three O, it has 1 O at 1.43 Å, and 4 O atoms have moved 0.6 to 0.8 Å off their sites.", "At a charge of +1, HSE06 leaves a force of 1.3 eV/Å, net of any in the perfect cell, on an atom, so that state might gain up to some tenths of an eV by relaxing.", "In the study in r²SCAN, the last hole at a charge of +1 is bound hardly more deeply, if at all, than one that traps itself in the perfect crystal, which gains 1.04 eV with its self-interaction avoided. So it may belong or pass to the host, and that charge may not be stable. HSE06 often makes so wide a gap too narrow, by a few tenths of an eV or, in the widest, by over 2 eV, so levels may lie further from one edge or both than is given, and one just inside the true gap may be missed."], "on_the_method": {"known_error": "This sort of defect wasn't checked systematically, but donors' levels deeper than 0.1 eV were 0.3 eV from measured ones on average, and anion vacancies' 0.5 eV."}}, "run_times": {"this_property": ["Our DFT code, r²SCAN single point (18 atoms, 48 k-points): 20 s on 4 vCPUs (Intel Xeon).", "Our DFT code, HSE06 single point with band energies (18 atoms, 24 k-points, bands at 1 k-point): 33 s on 16 vCPUs (AMD EPYC).", "Our DFT code, r²SCAN single point with band energies (18 atoms, 81 k-points, bands at 4 k-points): 35 s on 4 vCPUs (Intel Xeon).", "Our DFT code, r²SCAN DFPT Γ-point phonons, permittivity and Born charges with their ground state (18 atoms, 48 k-points, further k-points of its own for the field's response): 5 s on one H100 GPU.", "pydefect, finite-size charge corrections, 22 runs: 2 to 3 s each on 4 vCPUs, summing to 47 s.", "Its runs, timed or not, include those on the perfect crystal, and the semilocal search for the defect's structures."]}}